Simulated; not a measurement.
{"formula": "TlCoVCl6", "space_group": "C2", "property": "Bader charges", "method": {"name": "r²SCAN+U+rVV10 (U = 2.3 eV on Co and 1 eV on V), with Bader's analysis of the density", "program": "our DFT code", "known_error": "In our tests on over 100 crystals, our DFT code's and VASP's mean charges of an element differed by 0.01 e in the median, and by about 0.3 e at most, in perchlorates, where our DFT code's match a calculation with all the electrons."}, "notes": ["A Bader charge is not an oxidation state: in a salt it's usually smaller, and in an alloy it also counts how the atoms share the space.", "Our own script averages the atoms' charges, and gives any maximum of the density on a bond between two like atoms of a non-metal or metalloid to those atoms.", "The values leave out spin–orbit coupling.", "The remaining notes are on the crystal's structure and ground state.", "In our tests on five chlorides and bromides, the gap in r²SCAN with a U was up to 1.5 eV too narrow.", "r²SCAN+U+rVV10 can choose the wrong magnetic order, or give one to a crystal that really has none.", "With a U, an order of the d orbitals can distort a crystal far more than it really does."], "caution": "The crystal's structure or ground state is in some doubt; see the notes after the results.", "structure": {"cell": {"a": 6.291, "b": 10.858, "c": 6.94, "beta": 90.89}, "sites": [["Tl", "2a", 0, 0, 0], ["Co", "2b", 0, 0.669, 0.5], ["V", "2b", 0, 0.3331, 0.5], ["Cl", "4c", 0.1199, 0.4988, 0.703], ["Cl", "4c", 0.1823, 0.1903, 0.7008], ["Cl", "4c", 0.1894, 0.8184, 0.6975]], "relaxed_in": "r²SCAN+U+rVV10 (U = 2.3 eV on Co and 1 eV on V)", "starting_structure": "a calculated one from the Alexandria database"}, "values": {"mean_charges_e": {"Tl": 0.8, "Co": 1.28, "V": 1.78, "Cl": -0.64}, "mean_basin_volumes_Å3": {"Tl": 32.6, "Co": 10.5, "V": 9.4, "Cl": 29.5}}, "ground_state": {"method": "r²SCAN+U+rVV10", "program": "our DFT code", "energy_above_hull_meV_per_atom": 35, "magnetic_order": "antiferromagnetic", "kind_of_order_is_decided_in_this_method": false}, "notes_on_the_results": {"notes": ["The basins leave out 3% of the cell, where the density is under 0.001 electrons per bohr³.", "The remaining notes are on the crystal's structure and ground state.", "The crystal's relaxation began in space group P312 with 9 atoms in the primitive cell, and didn't keep that symmetry.", "The magnetic order is undecided, since the lowest states are too close to rank with confidence.", "The gap depends on the order: in r²SCAN+U+rVV10 and on the same k-points, another state, with a net moment of 1.0 μB per formula unit, has a gap that is 0.18 eV narrower."]}, "run_times": {"this_property": ["Our DFT code, r²SCAN+U+rVV10 single point with Bader charges (18 atoms, 96 k-points, spin-polarised): 98 s on 16 vCPUs (Intel Xeon)."]}}